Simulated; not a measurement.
{"subject": "Diffusion of one Zn adatom on W(211)", "series": ["Adatoms on W(211), in which the adatom changes", "Zn adatoms on metals' bcc (211) faces, in which the substrate's metal changes"], "substrate": "The cell has W₈₄ and one adatom, in 10.93 × 13.38 Å at 90°, and is 23.1 Å high. It was cut from the bcc crystal (a = 3.154 Å in PBEsol), with close-packed rows along x, and its lowest 36 atoms are held. The clean slab was relaxed in each semilocal method, also from one random shake, which found nothing lower by over 0.02 eV. No other reconstruction was tried, whatever the real face does.", "method": {"PBEsol": "Plane-wave PAW in the DFT code, with a cutoff of 420 eV (the middle of a smooth one), 3 × 3 k-points centred on Γ, Gaussian smearing of 0.15 eV extrapolated to zero, and a dipole correction. Sites and saddles were run without spin, unless a test of each found a lower magnetic state. Each site and saddle is converged to 0.03 eV/Å on DFT's own forces, and each saddle's DFT curvature along its path is negative or nearly zero, unless a doubt says otherwise. Forces had an SCF tolerance of 1e-6 eV an atom, which is looser than the default. Each energy had the default, and the program's search for lower electronic states. In a magnetic slab that search keeps the order of the slab's moments.", "r²SCAN+rVV10": "Converged in the same way at its own lattice constant (+0.2%), with a cutoff of 450 eV. Its points began at PBEsol's, and it had no search of its own for other sites or paths.", "RPBE": "Converged in the same way at its own lattice constant (+1.4%), with a cutoff of 420 eV. Its points began at PBEsol's, and it had no search of its own for other sites or paths.", "search": "The learned potential PET-MAD-S v1.6.0, corrected to this case's 15 PBEsol points, proposed the structures. From 9 unlike places it found 1 site and traced 2 paths between sites, and 2 exchanges with one surface atom, of which DFT followed the lowest if it came within about 0.6 eV of the hops. Every energy here is DFT's, but which sites a saddle joins, and the stability of each point in other directions, rest on that corrected potential. An exchange that DFT didn't follow can still end far below the adatom's lowest site.", "left_out": "The energies have no zero-point or thermal part, and no spin–orbit coupling. The cell is neutral, and the surface has no defects but those named."}, "known_errors": ["Against 87 measured barriers on flat faces, mostly of metals, r²SCAN+rVV10's median error is 26% (0.08 eV), more often too high than too low, which misses our mark of 20%. Between cases that share an adatom or a substrate and differ by over 0.1 eV, it has the right order in 169 of 186 pairs, with a mean error of 47% of the mean difference. The measurements have errors too, and those of different laboratories sometimes differ severalfold. On the 67 that all three have, the median errors are 25% in r²SCAN+rVV10, 26% in PBEsol and 19% in RPBE.", "Against 26 measured adsorption energies of metal atoms, nearly all on metals, r²SCAN+rVV10's median error is 26% (0.53 eV; always guessing the measured median gives 15%), and it binds too strongly in 21. That misses our mark of 10%.", "A harder search from other starts, begun on another potential, was made for 24 random cases of this sort. It changed none of 31 barriers by over 0.03 eV, and 2 more had a value in only one of the searches. Rearranged structures are only met by chance, and it met one over 0.1 eV below the usual search's lowest in 1 of those cases. In one its lowest site was 1.6 eV (20%) higher.", "In 15 random cases on flat metals, two more layers with a finer k-mesh and more vacuum changed barriers by a mean of 0.01 eV (2% of their mean size) and at most 0.03 eV, and adsorption energies by a mean of 0.04 eV (1% or less of their mean size) and at most 0.14 eV. In 1 case the larger cell gave no barrier. In one more the two cells' lowest sites were unlike structures, 2.8 eV apart.", "In 11 random cases on flat metals, a wider cell changed barriers by a mean of 0.01 eV (3% of their mean size) and at most 0.07 eV, and adsorption energies by a mean of 0.04 eV (1% of their mean size) and at most 0.11 eV. In one more the two cells' lowest sites were unlike structures, 1.1 eV apart."], "meanings": "An adsorption energy is from the clean slab and the free atom, and is negative where the atom binds. A barrier for hopping is the highest saddle on the lowest route that was found from the adatom's lowest site to a copy of it, less that site's energy. A structure counts as rearranged, and not as a site, if an atom of the slab has left its place, or if the adatom lies over 2 Å below where it would touch the slab from above (by covalent radii).", "doubts": ["Some of these results are doubtful; see the notes after them."], "energies_eV": {"barrier for hopping, in the easiest direction": {"PBEsol": 0.337, "r²SCAN+rVV10": 0.346, "RPBE": 0.272}, "barrier for hopping, in any other direction": {"PBEsol": 0.981, "r²SCAN+rVV10": 1.0, "RPBE": 0.692}, "adsorption energy": {"PBEsol": -2.334, "r²SCAN+rVV10": -2.454, "RPBE": -1.512}}, "agreement_between_methods": ["The barrier for hopping spans 0.074 eV among these 3 methods, or 23% of their mean size.", "The adsorption energy spans 0.942 eV among these 3 methods, or 45% of their mean size.", "They agree on the sign of each energy that more than one of them gives."], "rates_per_second": {"about": "At 25, 100, 250 and 400 °C, for crossing one copy of that saddle from the site that its barrier counts from, by transition-state theory with no tunnelling or recrossing. Every method takes PBEsol's prefactors, which treat the adatom alone, on a held slab, as a quantum harmonic oscillator. The prefactors haven't been checked against measurements, and an error of 0.1 eV in a barrier changes a rate 49-fold at 25 °C and 5.6-fold at 400 °C.", "hopping, in the easiest direction": {"prefactor": "2.3e12, 2.3e12, 2.3e12, 2.3e12 (from vibrations of 2.2, 3.5 and 5.0 THz at the site, and 3.6 and 4.7 THz across the saddle)", "PBEsol": "4.6e6, 6.4e7, 1.3e9, 6.8e9", "r²SCAN+rVV10": "3.2e6, 4.8e7, 1.1e9, 5.8e9", "RPBE": "5.8e7, 4.8e8, 5.4e9, 2.1e10", "fastest_over_slowest": "18, 10, 5.2, 3.6"}, "hopping, in any other direction": {"prefactor": "4.5e12, 4.5e12, 4.4e12, 4.4e12 (from vibrations of 2.2, 3.5 and 5.0 THz at the site, and 2.0 and 4.4 THz across the saddle)", "PBEsol": "1.2e-4, 2.5e-1, 1.6e3, 2.0e5", "r²SCAN+rVV10": "5.6e-5, 1.4e-1, 1.0e3, 1.4e5", "RPBE": "9.0e0, 2.0e3, 9.6e5, 2.9e7", "fastest_over_slowest": "1.6e5, 1.4e4, 9.3e2, 2.0e2"}}, "routes_in_PBEsol": {"barrier for hopping, in the easiest direction": "The route runs along the close-packed rows. On the corrected potential the route has 1 move, of 2.7 Å, and advances by (-2.7, 0.0) Å.", "barrier for hopping, in any other direction": "The route runs across the close-packed rows. On the corrected potential the route has 1 move, of 4.5 Å, and advances by (0.0, -4.5) Å."}, "sites_and_saddles_in_PBEsol": {"lowest site": {"nearest_neighbours_A": "1 W at 2.58, 2 W at 2.72, 1 W at 3.00, 2 W at 3.08", "height_over_the_clean_slab's_outermost_atom_A": 1.25, "most_displaced_atom_of_the_slab": "W, by 0.10 Å", "adatom's_Bader_charge_e": -0.08, "adatom's_Hirshfeld_moment_muB": 0.0, "change_in_the_work_function_eV": 0.05, "atoms_around_the_adatom_A": "Zn 0.00 0.00 0.00; W 0.88 0.00 -2.43; W -0.92 2.24 -1.23; W -0.92 -2.24 -1.23; W -1.89 0.00 -2.32; W 1.79 2.18 -1.23; W 1.79 -2.18 -1.23"}, "saddle of the hop in the easiest direction": {"energy_over_the_lowest_site_eV": 0.337, "nearest_neighbours_A": "1 W at 2.64, 2 W at 2.67", "height_over_the_clean_slab's_outermost_atom_A": 1.41, "most_displaced_atom_of_the_slab": "W, by 0.05 Å", "adatom's_Bader_charge_e": -0.02, "adatom's_Hirshfeld_moment_muB": 0.0, "change_in_the_work_function_eV": 0.04, "adatom's_rough_share_of_the_motion_along_the_path": 0.98, "atoms_around_the_adatom_A": "Zn 0.00 0.00 0.00; W -0.68 0.00 -2.55; W 0.32 2.25 -1.41; W 0.32 -2.25 -1.41; W 2.07 0.00 -2.52; W -2.38 2.22 -1.39; W -2.38 -2.22 -1.39; W 3.04 2.22 -1.41; W 3.04 -2.22 -1.41"}, "saddle of the hop in another direction": {"energy_over_the_lowest_site_eV": 0.981, "nearest_neighbours_A": "1 W at 2.63, 1 W at 2.69", "height_over_the_clean_slab's_outermost_atom_A": 2.28, "most_displaced_atom_of_the_slab": "W, by 0.03 Å", "adatom's_Bader_charge_e": 0.01, "adatom's_Hirshfeld_moment_muB": 0.0, "change_in_the_work_function_eV": -0.17, "adatom's_rough_share_of_the_motion_along_the_path": 1.0, "atoms_around_the_adatom_A": "Zn 0.00 0.00 0.00; W -1.34 0.00 -2.27; W 1.43 0.00 -2.27; W 0.41 2.23 -3.38; W 0.41 -2.23 -3.38; W -4.06 0.00 -2.27; W -2.32 2.23 -3.37; W -2.32 -2.23 -3.37"}}, "clean_surface": {"work_function_eV": {"PBEsol": 4.35, "r²SCAN+rVV10": 4.4, "RPBE": 4.12}, "top_layer's_d_band_centre_from_the_Fermi_level_eV": {"PBEsol": {"W": -0.02}}, "largest_Hirshfeld_moment_of_an_atom_muB": {"PBEsol": 0.0, "r²SCAN+rVV10": 0.44, "RPBE": 0.0}}, "free_atom": {"moment_muB": {"PBEsol": 0.0, "r²SCAN+rVV10": 0.0, "RPBE": 0.0}}, "notes_on_the_results": {"doubts": ["For the lowest site, saddle of the hop in the easiest direction and clean slab, the program warned in r²SCAN+rVV10 that it couldn't confirm the electronic state as the lowest.", "The clean slab is magnetic in r²SCAN+rVV10 (up to 0.44 μB on an atom), but not in PBEsol and RPBE. That magnetism may be an error of the functional, which its values then carry."]}, "run_times": ["r²SCAN+rVV10 relaxation of a bulk metal in the DFT code (1 atoms): 9 s on 8 vCPUs (AMD EPYC).", "r²SCAN+rVV10 relaxation of a clean slab (84 atoms): 4,214 s on 16 vCPUs (AMD EPYC).", "PBEsol relaxation of a bulk metal in the DFT code (1 atoms): 8 s on 8 vCPUs (AMD EPYC).", "PBEsol relaxation of a clean slab, 2 runs (84 atoms): 179 to 301 s each on 16 vCPUs (AMD EPYC).", "search for sites and paths on the learned potential PET-MAD-S v1.6.0 (85 atoms): 121 s on 8 vCPUs (Intel Xeon).", "PBEsol single points that steer the search in the DFT code, 3 runs (85 atoms): 19 to 21 s each on one H100.", "search for sites and paths on the learned potential PET-MAD-S v1.6.0, corrected to the DFT points so far, 3 runs (85 atoms): 89 to 347 s each on 8 vCPUs (AMD EPYC).", "PBEsol points that settle a minimum, and its search for lower states, in the DFT code (85 atoms): 46 s on one H100.", "PBEsol points that settle a saddle, and its search for lower states, in the DFT code, 2 runs (85 atoms): 38 to 41 s each on one H100.", "PBEsol single point of a clean slab, with the search for lower states, in the DFT code (84 atoms): 324 s on 16 vCPUs (AMD EPYC).", "PBEsol states of a free atom in the DFT code (1 atoms): 11 s on 8 vCPUs (AMD EPYC).", "PBEsol single points for the adatom's vibrations in the DFT code, 3 runs (85 atoms): 21 to 25 s each on one H100.", "r²SCAN+rVV10 single point of a clean slab, with the search for lower states, in the DFT code (84 atoms): 3,521 s on 16 vCPUs (AMD EPYC).", "r²SCAN+rVV10 states of a free atom in the DFT code (1 atoms): 23 s on 8 vCPUs (AMD EPYC).", "r²SCAN+rVV10 points that settle a minimum, and its search for lower states, in the DFT code (85 atoms): 157 s on one H100.", "r²SCAN+rVV10 points that settle a saddle, and its search for lower states, in the DFT code, 2 runs (85 atoms): 148 to 194 s each on one H100.", "RPBE relaxation of a bulk metal in the DFT code (1 atoms): 7 s on 8 vCPUs (AMD EPYC).", "RPBE relaxation of a clean slab, 2 runs (84 atoms): 270 to 388 s each on 16 vCPUs (AMD EPYC).", "RPBE single point of a clean slab, with the search for lower states, in the DFT code (84 atoms): 469 s on 16 vCPUs (AMD EPYC).", "RPBE states of a free atom in the DFT code (1 atoms): 7 s on 8 vCPUs (AMD EPYC).", "RPBE points that settle a minimum, and its search for lower states, in the DFT code (85 atoms): 38 s on one H100.", "RPBE points that settle a saddle, and its search for lower states, in the DFT code, 2 runs (85 atoms): 38 to 50 s each on one H100."]}